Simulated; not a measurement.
{"formula": "TlMoBr6", "space_group": "P-1", "property": "orbital make-up of the electronic states", "method": {"name": "r²SCAN+U+rVV10 (U = 2.7 eV on Mo), with Löwdin's projections of the states", "program": "our DFT code", "known_error": "In our tests on eleven compounds of Cr to Ni, VASP's U, which acts on other orbitals than our DFT code's, gave the d states 1 to 9 points more of the valence edge, in one made the lowest empty state another band's, and moved the d states' centre up by up to 0.4 eV and the anion's p down by up to 0.6 in the five where those were compared, while another choice of orbitals often changes a share by 10 to 60% of itself."}, "notes": ["Our DFT code projects the states on free atoms' orbitals, made orthogonal by Löwdin's method, and our own script averages over energy, so counts and shares are approximate.", "A shell's centre is the mean energy of the middle 80% of its filled states, over all its element's atoms, and its marks are the means around their 10% and 90% points. Its count includes its share of the bonds, so a formally empty shell has one too.", "Energies are from the valence-band top, and states are counted down to −17 eV. A shell may have gaps between its marks, so its centre is a mean and needn't be a level. Weight in a distant band can pull a mark far out, and the centre too.", "The U lowers the filled states of the shell that it acts on and raises the empty ones, so these figures depend on its size.", "The shares of the highest filled and the lowest empty state are means over any states that are degenerate with them. Those within 0.3 eV can differ, since a flatter band nearby can outweigh that state.", "The rest of the states lies in shells that aren't named, such as most elements' outer s, or in no orbital, as between the atoms. Most metals' empty p shells aren't projected on, so their neighbours' counts and shares take in part of that weight.", "These states are calculated without spin–orbit coupling, which would split Br 4p and Tl 6p.", "The remaining notes are on the crystal's structure and ground state.", "r²SCAN+U+rVV10 can choose the wrong magnetic order, or give one to a crystal that really has none."], "caution": "The crystal's structure or ground state is in some doubt; see the notes after the results.", "structure": {"cell": {"a": 6.836, "b": 7.083, "c": 10.045, "alpha": 79.24, "beta": 85.15, "gamma": 78.75}, "sites": [["Tl", "2i", 0.0097, 0.3414, 0.2711], ["Mo", "1a", 0, 0, 0], ["Mo", "1h", 0.5, 0.5, 0.5], ["Br", "2i", 0.1666, 0.7415, 0.4534], ["Br", "2i", 0.1703, 0.6374, 0.0938], ["Br", "2i", 0.1997, 0.9395, 0.7755], ["Br", "2i", 0.2863, 0.1198, 0.094], ["Br", "2i", 0.3508, 0.2274, 0.4224], ["Br", "2i", 0.3552, 0.3984, 0.7463]], "relaxed_in": "r²SCAN+U+rVV10 (U = 2.7 eV on Mo)", "starting_structure": "a calculated one from the Alexandria database"}, "values": {"filled_shells": {"Tl 6s": {"electrons_per_atom": 1.3, "centre_eV": -5.73, "lower_mark_eV": -9.0, "upper_mark_eV": -2.9}, "Tl 6p": {"electrons_per_atom": 1.3, "centre_eV": null, "lower_mark_eV": null, "upper_mark_eV": -1.4}, "Mo 4d": {"electrons_per_atom": 4.6, "centre_eV": -2.62, "lower_mark_eV": null, "upper_mark_eV": -0.4}, "Br 4p": {"electrons_per_atom": 5.3, "centre_eV": -1.92, "lower_mark_eV": -3.8, "upper_mark_eV": -0.5}}, "shares_within_0.3_eV_of_the_valence_band_top_percent": {"Br 4p": 72, "Mo 4d": 26, "Tl 6p": 1, "the rest": 1}, "shares_within_0.3_eV_of_the_conduction_band_bottom_percent": {"Br 4p": 55, "Tl 6s": 34, "Mo 4d": 8, "Tl 6p": 1, "the rest": 3}, "shares_of_the_highest_filled_state_percent": {"Br 4p": 73, "Mo 4d": 26, "the rest": 1}, "shares_of_the_lowest_empty_state_percent": {"Br 4p": 51, "Tl 6s": 29, "Mo 4d": 12, "Tl 6p": 1, "the rest": 7}}, "ground_state": {"method": "r²SCAN+U+rVV10", "program": "our DFT code", "energy_above_hull_meV_per_atom": 53, "magnetic_order": "antiferromagnetic"}, "notes_on_the_results": {"notes": ["Part of Tl 6p lies far down, among the s bands, which pull its lower mark down to −14.5 eV, and can pull its centre too, which comes out at −6.24 eV, so neither is given as a value.", "Part of Mo 4d lies far down, among the s bands, which pull its lower mark down to −5.4 eV, so that isn't given as a value.", "The remaining notes are on the crystal's structure and ground state.", "The crystal's relaxation began in space group C2/c with 16 atoms in the primitive cell, and didn't keep that symmetry.", "The gap in r²SCAN+U+rVV10 may be too narrow, but a U on Mo or W can also open a gap in a crystal that is really a metal."]}, "run_times": {"this_property": ["Our DFT code, r²SCAN+U+rVV10 single point with density of states (32 atoms, 36 k-points, 252-point k-mesh for the density of states, spin-polarised): 18 min on 16 vCPUs (Intel Xeon)."]}}